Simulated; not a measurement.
{"material": "amorphous Ca₀.₆Al₀.₄O₁.₂ on 4H-SiC", "family": "amorphous insulators on GaN and silicon carbide", "design": {"channel": "4H-SiC", "host": "Ca", "guest": "Al", "share": 0.4, "nitrogen": 0}, "what": "one cell of amorphous Ca₀.₆Al₀.₄O₁.₂", "formula": "Al22Ca33O66", "method": "Quenched from the melt with the learned potential PET-MAD, which also gave the vibrations, and relaxed with its cell in r²SCAN (our DFT code). The gap with vibrations is from one snapshot, so its difference from the gap at rest is noisy. A gap is at Γ. It passes over one filled level for every 20 anions, and up to as many empty ones that are spread over fewer than ten atoms. Our DFT code is version 0.2.0, and VASP is version 6.6.1, in our patched build r10. PET-MAD gives forces in two ways, as the gradient of its energy and by a quicker direct prediction, which needn't agree with it. This cell was quenched with the gradient, and the glasses in the method's own check against measurements with the direct forces. The optical permittivity is from r²SCAN in VASP.", "check_against_measurements": {"summary": "Barriers for holes were compared with 18 photoemission values from three groups, mostly of simple oxides on GaN. A change of insulator within one group's values was 0.63 eV off, against 1.03 eV for predicting no change, but among the metal oxides alone it was hardly better than predicting no change. Barriers for electrons failed the same check (1.6 eV off, no better than no change), and oxynitrides, the interface's own dipole and the other properties are unchecked.", "properties": {"barrier for holes": {"bar": "missed, with an error in a change of 0.63 eV, where 0.5 was allowed and predicting no change gives 1.03", "least_change_taken_as_resolved": "0.65 eV"}}, "failed": {"barrier for electrons": "an error in a change of 1.63 eV, against a bar of 0.50 and 1.60 for predicting no change"}}, "known_limit": "Against 12 measured cases on GaN and SiC, ten of this method's conduction edges were within about 0.8 eV, as often high as low. MgO's was about 3 eV too low, and that of an oxide of Al and Ti 1.5 eV too high. So a change in the barrier for electrons between insulators was no better than predicting none.", "caveats": ["By our own rule, a cell is partly crystallised if its cations' strongest Bragg peak is over half a perfect crystal's. Glassy ones have 0.15 to 0.4 of it, and some lie between.", "The hybrid's gaps of these glasses can miss those of real films by about 2 eV either way. Silica's is 9.9 eV against a measured 8.9 (Afanas'ev and Stesmans, 2000), and MgO's barriers on GaN are 2.3 eV for holes and 0.1 for electrons, against a measured 1.2 and 2.8 (Supardan and colleagues, 2019)."], "quench_ps": 13.8, "partly_crystallised": false, "density_g_cm3": 2.894, "optical_permittivity_zz": 2.928, "gap_ev": {"r2scan": 3.841, "hse06": 4.854, "dielectric_dependent_pbe0": 6.428, "dielectric_dependent_pbe0_with_vibrations": 6.306}, "cations": {"Al": {"anions_around": 4.0, "median_bond_angstrom": 1.768}, "Ca": {"anions_around": 5.667, "median_bond_angstrom": 2.369}}, "largest_force_left_ev_angstrom": 0.041, "structure_from_learned_potential": {"lattice_angstrom": [[11.974, 0.0, 0.0], [0.0, 11.974, 0.0], [0.0, 0.0, 11.974]], "sites_fractional": [["Al", 0.4072, 0.157, 0.6024], ["Ca", 0.063, 0.886, 0.2549], ["O", 0.3126, 0.3655, 0.7607], ["Al", 0.9473, 0.9494, 0.0016], ["O", 0.8284, 0.2226, 0.2338], ["O", 0.2281, 0.4914, 0.9463], ["O", 0.7832, 0.7335, 0.4667], ["Ca", 0.9865, 0.8372, 0.7773], ["Ca", 0.7459, 0.528, 0.4142], ["O", 0.0636, 0.1908, 0.2043], ["Ca", 0.8038, 0.9232, 0.5228], ["O", 0.7063, 0.1167, 0.8564], ["Al", 0.5788, 0.8706, 0.1699], ["O", 0.6292, 0.7716, 0.0747], ["O", 0.5488, 0.6766, 0.6121], ["O", 0.6872, 0.2744, 0.0821], ["Al", 0.9156, 0.1705, 0.5135], ["Ca", 0.5976, 0.7836, 0.4253], ["O", 0.8357, 0.8988, 0.699], ["Ca", 0.8009, 0.451, 0.114], ["O", 0.6326, 0.4777, 0.9898], ["O", 0.5151, 0.0184, 0.7867], ["O", 0.8328, 0.9888, 0.0871], ["O", 0.3279, 0.0741, 0.2092], ["Ca", 0.2665, 0.3764, 0.5294], ["Ca", 0.414, 0.2273, 0.2709], ["O", 0.443, 0.8657, 0.2324], ["O", 0.0948, 0.4235, 0.6134], ["Al", 0.248, 0.4165, 0.2903], ["O", 0.3883, 0.7227, 0.4427], ["O", 0.6044, 0.1856, 0.303], ["Al", 0.7728, 0.3727, 0.6115], ["Al", 0.2385, 0.2444, 0.7832], ["Ca", 0.1134, 0.0571, 0.7281], ["O", 0.195, 0.6964, 0.6579], ["Al", 0.9199, 0.7382, 0.4098], ["O", 0.392, 0.4194, 0.3087], ["O", 0.5344, 0.204, 0.6687], ["Ca", 0.1933, 0.6816, 0.4712], ["Ca", 0.2468, 0.5521, 0.773], ["O", 0.3948, 0.8397, 0.6977], ["O", 0.1335, 0.0436, 0.383], ["O", 0.1814, 0.9164, 0.574], ["Al", 0.2423, 0.8311, 0.6805], ["O", 0.9492, 0.4289, 0.2538], ["Al", 0.0713, 0.9689, 0.4935], ["O", 0.6803, 0.881, 0.275], ["Ca", 0.6351, 0.9275, 0.9225], ["O", 0.291, 0.1392, 0.6928], ["O", 0.8555, 0.6627, 0.7902], ["O", 0.2018, 0.8112, 0.3335], ["O", 0.6803, 0.4225, 0.2615], ["Ca", 0.5219, 0.3946, 0.439], ["Ca", 0.5309, 0.6449, 0.9672], ["O", 0.4673, 0.3381, 0.1036], ["Al", 0.0076, 0.3398, 0.6984], ["O", 0.9721, 0.8772, 0.4363], ["O", 0.1808, 0.6754, 0.1174], ["O", 0.0707, 0.6732, 0.863], ["Al", 0.5797, 0.338, 0.0093], ["Al", 0.2564, 0.5574, 0.0727], ["Al", 0.3989, 0.9729, 0.1326], ["Ca", 0.3138, 0.9441, 0.4], ["O", 0.4249, 0.6048, 0.8075], ["Ca", 0.1738, 0.8057, 0.9811], ["Al", 0.6911, 0.2793, 0.2324], ["O", 0.5401, 0.9859, 0.0826], ["O", 0.4109, 0.2453, 0.4873], ["Ca", 0.333, 0.7151, 0.2493], ["O", 0.8574, 0.4807, 0.5614], ["O", 0.6217, 0.9019, 0.581], ["O", 0.9147, 0.8085, 0.9675], ["O", 0.1882, 0.8984, 0.8013], ["O", 0.932, 0.3163, 0.0508], ["O", 0.689, 0.4046, 0.7248], ["O", 0.0054, 0.6363, 0.4663], ["O", 0.2209, 0.2824, 0.3479], ["O", 0.5666, 0.5843, 0.4006], ["O", 0.6888, 0.3384, 0.498], ["Ca", 0.8451, 0.0768, 0.7429], ["Ca", 0.0088, 0.4371, 0.442], ["O", 0.0063, 0.2413, 0.4274], ["Ca", 0.0428, 0.4378, 0.9619], ["Ca", 0.6209, 0.1625, 0.4913], ["Ca", 0.0575, 0.5871, 0.2331], ["O", 0.9914, 0.0591, 0.5825], ["O", 0.9521, 0.4307, 0.7968], ["Ca", 0.1813, 0.0972, 0.0809], ["Ca", 0.8069, 0.7888, 0.1353], ["O", 0.4339, 0.0228, 0.5487], ["O", 0.8856, 0.2617, 0.6332], ["O", 0.0726, 0.9431, 0.0756], ["O", 0.1829, 0.5117, 0.3801], ["O", 0.524, 0.2728, 0.888], ["Ca", 0.8187, 0.1694, 0.0102], ["O", 0.9652, 0.0217, 0.8736], ["Ca", 0.78, 0.4939, 0.8503], ["Ca", 0.3426, 0.3414, 0.9683], ["Al", 0.4647, 0.6155, 0.5063], ["Al", 0.5019, 0.943, 0.6527], ["O", 0.2005, 0.4476, 0.1565], ["O", 0.8983, 0.5692, 0.0119], ["Ca", 0.4991, 0.4146, 0.727], ["O", 0.5867, 0.7721, 0.8224], ["Al", 0.9549, 0.2905, 0.196], ["O", 0.9322, 0.7335, 0.2619], ["Al", 0.481, 0.7174, 0.7355], ["Al", 0.5758, 0.1606, 0.8036], ["Ca", 0.5156, 0.4979, 0.1996], ["Al", 0.113, 0.1849, 0.3423], ["O", 0.2547, 0.1809, 0.9176], ["O", 0.7972, 0.0997, 0.4643], ["O", 0.4115, 0.4914, 0.5624], ["O", 0.3115, 0.9354, 0.0231], ["O", 0.3957, 0.6005, 0.0977], ["Al", 0.9356, 0.6709, 0.9164], ["Ca", 0.3402, 0.0109, 0.8586], ["O", 0.0935, 0.2396, 0.7594], ["Ca", 0.7203, 0.7477, 0.6831], ["Ca", 0.7594, 0.0529, 0.2682], ["Ca", 0.9865, 0.5828, 0.6626]]}, "structure_after_r2scan": {"lattice_angstrom": [[11.942, -0.087, 0.118], [-0.087, 11.988, -0.147], [0.118, -0.147, 11.916]], "sites_fractional": [["Al", 0.4075, 0.1548, 0.6022], ["Ca", 0.0646, 0.883, 0.2553], ["O", 0.3129, 0.3652, 0.7613], ["Al", 0.9464, 0.9509, 0.0031], ["O", 0.8278, 0.222, 0.2265], ["O", 0.2268, 0.4963, 0.9445], ["O", 0.7835, 0.7326, 0.4702], ["Ca", 0.9844, 0.837, 0.7772], ["Ca", 0.7537, 0.5241, 0.4134], ["O", 0.064, 0.1929, 0.2021], ["Ca", 0.8036, 0.9234, 0.5236], ["O", 0.7052, 0.1204, 0.8549], ["Al", 0.579, 0.8719, 0.1715], ["O", 0.629, 0.7705, 0.0763], ["O", 0.5463, 0.6802, 0.6111], ["O", 0.6868, 0.2755, 0.0784], ["Al", 0.9149, 0.1703, 0.5142], ["Ca", 0.5984, 0.78, 0.4275], ["O", 0.8361, 0.8991, 0.7005], ["Ca", 0.8007, 0.4496, 0.1137], ["O", 0.6296, 0.4771, 0.9925], ["O", 0.514, 0.0203, 0.7862], ["O", 0.8291, 0.9888, 0.0869], ["O", 0.3265, 0.0707, 0.2135], ["Ca", 0.2725, 0.3733, 0.5274], ["Ca", 0.4142, 0.2269, 0.2708], ["O", 0.4407, 0.8678, 0.2327], ["O", 0.0989, 0.4239, 0.6131], ["Al", 0.2521, 0.4172, 0.289], ["O", 0.3889, 0.7093, 0.4389], ["O", 0.6033, 0.1851, 0.3019], ["Al", 0.7749, 0.3719, 0.6104], ["Al", 0.2385, 0.2446, 0.7848], ["Ca", 0.1114, 0.0573, 0.7314], ["O", 0.1914, 0.6974, 0.6576], ["Al", 0.9193, 0.7384, 0.4095], ["O", 0.3946, 0.418, 0.3162], ["O", 0.5351, 0.2028, 0.667], ["Ca", 0.1942, 0.685, 0.4706], ["Ca", 0.246, 0.5513, 0.7699], ["O", 0.3918, 0.8411, 0.6994], ["O", 0.1321, 0.0464, 0.3827], ["O", 0.1762, 0.9182, 0.5787], ["Al", 0.2391, 0.8327, 0.6813], ["O", 0.9488, 0.4297, 0.2552], ["Al", 0.0715, 0.9704, 0.4944], ["O", 0.6788, 0.8818, 0.2775], ["Ca", 0.6361, 0.932, 0.9209], ["O", 0.2907, 0.1367, 0.6943], ["O", 0.8543, 0.6634, 0.7886], ["O", 0.2042, 0.8168, 0.3369], ["O", 0.6791, 0.4198, 0.2622], ["Ca", 0.5298, 0.3895, 0.4378], ["Ca", 0.5315, 0.6455, 0.9676], ["O", 0.4653, 0.3347, 0.107], ["Al", 0.0097, 0.3401, 0.698], ["O", 0.9728, 0.877, 0.4368], ["O", 0.1798, 0.6739, 0.1209], ["O", 0.0699, 0.6685, 0.8633], ["Al", 0.5774, 0.3366, 0.01], ["Al", 0.2582, 0.5586, 0.0732], ["Al", 0.3993, 0.9716, 0.132], ["Ca", 0.3149, 0.9581, 0.3907], ["O", 0.4226, 0.6079, 0.8089], ["Ca", 0.1703, 0.8023, 0.9817], ["Al", 0.6905, 0.2772, 0.2294], ["O", 0.5418, 0.985, 0.0842], ["O", 0.4111, 0.2399, 0.486], ["Ca", 0.3333, 0.7154, 0.2523], ["O", 0.8615, 0.4788, 0.5602], ["O", 0.6225, 0.9027, 0.5811], ["O", 0.9161, 0.8095, 0.9661], ["O", 0.1837, 0.8994, 0.8044], ["O", 0.9346, 0.3196, 0.0483], ["O", 0.6876, 0.4079, 0.7225], ["O", 0.005, 0.6356, 0.4576], ["O", 0.2194, 0.2851, 0.3478], ["O", 0.5741, 0.5796, 0.4027], ["O", 0.6944, 0.333, 0.496], ["Ca", 0.8473, 0.0783, 0.7439], ["Ca", 0.0139, 0.4354, 0.4415], ["O", 0.0037, 0.2417, 0.4262], ["Ca", 0.0409, 0.4464, 0.9583], ["Ca", 0.6215, 0.1588, 0.4893], ["Ca", 0.0559, 0.589, 0.2412], ["O", 0.9897, 0.062, 0.5835], ["O", 0.9507, 0.4329, 0.7955], ["Ca", 0.1825, 0.0947, 0.0813], ["Ca", 0.8061, 0.7864, 0.1335], ["O", 0.4344, 0.0198, 0.5473], ["O", 0.8854, 0.2625, 0.6349], ["O", 0.0703, 0.9429, 0.0773], ["O", 0.1843, 0.5165, 0.3738], ["O", 0.5211, 0.2735, 0.8873], ["Ca", 0.8207, 0.1692, 0.0093], ["O", 0.9632, 0.0243, 0.8768], ["Ca", 0.7778, 0.4941, 0.8512], ["Ca", 0.3351, 0.3449, 0.978], ["Al", 0.467, 0.6095, 0.5061], ["Al", 0.5007, 0.9433, 0.6516], ["O", 0.2147, 0.44, 0.1513], ["O", 0.8906, 0.5725, 0.0104], ["Ca", 0.4985, 0.4128, 0.7296], ["O", 0.5848, 0.7764, 0.8225], ["Al", 0.9563, 0.2923, 0.1927], ["O", 0.9297, 0.7336, 0.2607], ["Al", 0.4783, 0.7204, 0.7369], ["Al", 0.5753, 0.1618, 0.8021], ["Ca", 0.5162, 0.4982, 0.2026], ["Al", 0.1113, 0.186, 0.3404], ["O", 0.2512, 0.1816, 0.9186], ["O", 0.7982, 0.0973, 0.4625], ["O", 0.418, 0.4858, 0.5658], ["O", 0.3116, 0.9349, 0.0222], ["O", 0.3979, 0.6, 0.1005], ["Al", 0.9333, 0.6711, 0.9147], ["Ca", 0.338, 0.0109, 0.8578], ["O", 0.0935, 0.2417, 0.7594], ["Ca", 0.7203, 0.747, 0.6819], ["Ca", 0.7622, 0.0523, 0.2677], ["Ca", 0.9882, 0.5824, 0.6623]]}, "run_times": ["r²SCAN and HSE06 on the channel's crystal in our DFT code (8 atoms): 8 s on 16 vCPUs (Intel Xeon).", "melt and quench of the insulator on the channel with PET-MAD, 10 runs (290 atoms): 707 to 3,096 s each on 16 vCPUs (AMD EPYC, Intel Xeon).", "r²SCAN relaxation of the stack in our DFT code, 10 runs (386 atoms): 170 to 411 s each on 16 vCPUs (AMD EPYC, Intel Xeon).", "melt, quench and vibrations of the glass with PET-MAD, on its energy's gradient, 6 runs (121 atoms): 2,101 to 5,324 s each on 4 vCPUs (AMD EPYC, Intel Xeon).", "r²SCAN relaxation of the glass in our DFT code, 6 runs (121 atoms): 118 to 195 s each on 16 vCPUs (AMD EPYC, Intel Xeon).", "levels of the glass in our DFT code, once with HSE06 and twice with dielectric-dependent PBE0, 6 runs (121 atoms): 244 to 466 s each on 16 vCPUs (AMD EPYC, Intel Xeon)."]}